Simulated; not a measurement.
{"formula": "CaMg6", "space_group": "Pnma", "property": "relaxed structure and formation energy", "method": {"name": "r²SCAN", "program": "dft", "known_error": "On alloys and other crystals with few anions or none in our tests, it missed measured formation enthalpies by 0.05 eV per atom and volumes by 1.5% on average. Its competing phases and elements may have used any of our builds. Put on one zero, their energies agreed within 0.13 meV per atom in nine of ten, but about one magnetic run in fifty ended in another state."}, "notes": ["A learned potential took the relaxation's first steps, and DFT finished it. No distortion of lower symmetry was looked for, except any that an order of spins or orbitals brings, so the crystal may be unstable against one.", "The hull is built from a list of measured and predicted phases of these elements, in the same method. Most of those were relaxed by a learned potential and then loosely by DFT, which in a few left the potential's cell as it was.", "The states at the Fermi level are averaged over about 0.1 eV.", "A label such as Mg1 counts that element's sites, in the structure's order.", "The formation energy is relative to fcc Ca and hcp Mg.", "Our list of phases has no other structure of this formula, so none was compared."], "values": {"formation_energy_eV_per_atom": -0.024, "energy_above_hull_meV_per_atom": 33, "cohesive_energy_eV_per_atom": 1.79, "band_gap_eV": 0.0, "states_at_fermi_level_per_eV_per_atom": 0.39, "unenhanced_sommerfeld_coefficient_mJ_per_K2_per_mol_of_atoms": 0.91, "density_g_per_cm3": 1.73, "volume_Å3_per_atom": 25.54, "magnetic_order": "none", "dimensions_of_bonding": 3, "is_polar": false, "nearest_neighbours_Å": {"Mg–Mg": 2.9, "Ca–Mg": 3.41}, "neighbours": {"Ca": "19 Mg at 3.41 to 4.09 Å", "Mg1": "9 Mg at 2.99 to 3.53 Å and 3 Ca (2 at 3.41 and 1 at 3.53 Å)", "Mg2": "9 Mg at 2.93 to 3.27 Å and 3 Ca (2 at 3.81 and 1 at 3.93 Å) [icosahedron]", "Mg3": "10 Mg at 3.02 to 3.63 Å and 2 Ca at 3.72 and 3.92 Å", "Mg4": "8 Mg at 3.02 to 3.63 Å and 3 Ca (1 at 3.50 and 2 at 3.52 Å)", "Mg5": "9 Mg at 2.90 to 3.25 Å and 3 Ca (1 at 3.72, 1 at 3.77 and 1 at 4.00 Å) [distorted icosahedron]"}, "lowest_mixture_of_other_formulas": [{"formula": "Mg", "share_of_atoms": 0.571}, {"formula": "CaMg2", "space_group": "P6_3/mmc", "share_of_atoms": 0.429, "formation_energy_eV_per_atom": -0.131, "structure_is_from": "the Materials Project"}], "energy_above_that_mixture_meV_per_atom": 33}, "structure": {"cell": {"a": 9.699, "b": 5.965, "c": 12.361}, "sites": [["Ca", "4c", 0.2469, 0.25, 0.0662], ["Mg", "4c", 0.0944, 0.25, 0.5177], ["Mg", "4c", 0.191, 0.25, 0.7517], ["Mg", "4c", 0.3559, 0.25, 0.3543], ["Mg", "4c", 0.4446, 0.25, 0.5884], ["Mg", "8d", 0.0621, 0.0072, 0.308]], "relaxed_in": "r²SCAN", "before_relaxation": {"source": "a calculated one from the Alexandria database", "space_group": "Pnma", "cell": {"a": 9.56, "b": 6.105, "c": 12.382}, "sites": [["Ca", "4c", 0.2474, 0.25, 0.0676], ["Mg", "4c", 0.0988, 0.25, 0.5184], ["Mg", "4c", 0.1885, 0.25, 0.7557], ["Mg", "4c", 0.3591, 0.25, 0.3526], ["Mg", "4c", 0.4392, 0.25, 0.5879], ["Mg", "8d", 0.063, 0.0095, 0.3094]]}}, "notes_on_the_results": {"notes": ["No moments survive from a start with parallel spins."]}, "run_times": {"relaxation_and_ground_state": ["The learned potential PET-MAD, first guess at the structure, which DFT may not use (28 atoms): 9 s on 4 vCPUs (Intel Xeon).", "r²SCAN single point (28 atoms, 16 k-points, spin-polarised): 50 s on 4 vCPUs (Intel Xeon).", "r²SCAN single point, 3 runs (28 atoms): from 10 s (54 k-points, light settings) to 26 s (120 k-points) on 16 vCPUs (Intel Xeon), summing to 61 s.", "r²SCAN relaxation (28 atoms, 60 k-points, 3 steps): 18 s on 16 vCPUs (Intel Xeon).", "r²SCAN single point with band energies (28 atoms, 60 k-points, bands at 87 k-points): 34 s on 16 vCPUs (Intel Xeon).", "Together these used 34 vCPU-minutes."]}}